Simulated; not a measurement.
{"formula": "SrAg2Te2", "space_group": "P-3m1", "property": "lattice thermal conductivity", "of": {"temperature_K": 300}, "method": {"name": "harmonic phonons by finite displacements in r²SCAN+rVV10", "program": "Our DFT code for the forces and phonopy 4.13 for the interpolation, with our own scripts for the force constants and sums", "known_error": "In our tests of r²SCAN, 11 of 136 crystals with a measured structure had an imaginary mode, and in 7 crystals whose lowest mode was at 20i to 73i cm⁻¹, VASP's lay within 9 cm⁻¹ of it."}, "notes": ["The values leave out spin–orbit coupling.", "The remaining notes are on the crystal's structure and ground state.", "r²SCAN+rVV10 puts Cu's and Ag's filled d levels too high, so such a compound's gap is typically 0.6 to 1.1 eV too narrow, and can close.", "With spin–orbit coupling a gap in r²SCAN+rVV10 is usually too narrow, so it needn't be nearer the real one than the gap without."], "caution": "Some of these results are doubtful; see the notes after them.", "values": {"conductivity_W_per_m_K": null}, "structure": {"cell": {"a": 4.661, "c": 7.665}, "sites": [["Ag", "2d", "1/3", "2/3", 0.3789], ["Sr", "1a", 0, 0, 0], ["Te", "2d", "1/3", "2/3", 0.7525]], "relaxed_in": "r²SCAN+rVV10", "starting_structure": "a calculated one from the Open Quantum Materials Database"}, "ground_state": {"method": "r²SCAN+rVV10", "program": "our DFT code", "energy_above_hull_meV_per_atom": 21, "magnetic_order": "none"}, "notes_on_the_results": {"notes": ["No conductivity was calculated, since the Boltzmann equation needs every phonon to be real.", "There are imaginary modes at 1 of the 8 wavevectors that were calculated. The lowest calculated mode is 15i cm⁻¹ at A. It has 45% of its kinetic energy on Ag, 42% on Te and 13% on Sr, and moves the atoms mostly perpendicular to c. Ag moves furthest. So the crystal would probably distort at 0 K, unless zero-point motion prevents it. Heat can make such a structure stable, which harmonic phonons can't show.", "The remaining notes are on the crystal's structure and ground state.", "Learned potentials relaxed some other structures of this formula and put them higher, and DFT didn't calculate them, so one may still be lower."]}, "run_times": {"this_property": ["Our DFT code, r²SCAN+rVV10 single point, 7 runs (5 atoms, 192 k-points): 9 to 26 s each on 4 vCPUs (AMD EPYC), summing to 2.6 min.", "Our DFT code, r²SCAN+rVV10 single point, 33 runs: from 11 s (10 atoms, 96 k-points) to 33 s (20 atoms, 48 k-points) on 16 vCPUs (AMD EPYC), summing to 12 min.", "Our DFT code, r²SCAN DFPT permittivity and Born charges with their ground state (5 atoms, 196 k-points, 405-point k-mesh for the density and further k-points of its own for the field's response): 39 s on 16 vCPUs (AMD EPYC).", "phonopy, phonon spectrum and thermal properties from given force constants (5 atoms): 2 s on 4 vCPUs (AMD EPYC).", "phonopy, phonon density of states from given force constants (5 atoms): 3 s on 4 vCPUs (AMD EPYC).", "Together these used 3.6 vCPU-hours."]}}